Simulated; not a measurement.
{"formula": "TiCo2", "space_group": "P6_3/mmc", "property": "plasma frequency and Fermi velocity", "method": {"name": "r²SCAN", "program": "The DFT code and BoltzTraP2 26.3.1", "known_error": "In our tests on 28 metals, its plasma frequencies missed the measured ones by 13% in the median and were mostly too high, most of all in the magnets Fe and FeSn, at 1.7 and 2.6 times the measured."}, "notes": ["BoltzTraP2 interpolated the bands from 2439 irreducible k-points. The sums over the Fermi surface are at 300 K, without spin–orbit coupling. The plasma frequency is Drude's, unscreened. All electrons are taken to have one mean free path λ, which isn't calculated. Correlations that make electrons heavier are left out.", "These are the figures of the magnetic order that is given, and can change much with that order.", "The remaining notes are on the crystal's structure and ground state.", "r²SCAN puts the magnetic metals Cr, Fe and Co too low in energy beside many of their compounds, so one that has been made can seem unstable, most of all where that element is among its competing phases.", "r²SCAN can give a metal moments that are too large, or that the real one lacks, and can choose the wrong order."], "caution": "The crystal's structure or ground state is in some doubt; see the notes after the results.", "structure": {"cell": {"a": 4.733, "c": 15.403}, "sites": [["Ti", "4e", 0, 0, 0.0942], ["Ti", "4f", "1/3", "2/3", 0.1554], ["Co", "4f", "1/3", "2/3", 0.6254], ["Co", "6g", 0.5, 0, 0], ["Co", "6h", 0.836, 0.672, 0.25]], "relaxed_in": "r²SCAN", "starting_structure": "a calculated one from the Materials Project"}, "values": {"plasma_frequency_eV": 2.61, "rms_fermi_velocity_1e5_m_per_s": 1.84, "resistivity_times_mean_free_path_1e-16_ohm_m2": 16.0, "lowest_plasma_frequency_eV": 2.33, "highest_plasma_frequency_eV": 2.73, "resistivity_times_mean_free_path_along_best_axis_1e-16_ohm_m2": 14.9, "resistivity_times_mean_free_path_along_worst_axis_1e-16_ohm_m2": 18.7, "spin_polarisation_of_current_percent": 43}, "ground_state": {"method": "r²SCAN", "program": "dft", "energy_above_hull_meV_per_atom": 50, "magnetic_order": "ferrimagnetic", "kind_of_order_is_decided_in_this_method": false}, "notes_on_the_results": {"notes": ["The plasma frequency is 2.73 eV in the ab plane and 2.33 along c, with a root mean square of 2.61.", "The resistivity times λ is 14.9 × 10⁻¹⁶ Ω m² in the ab plane and 18.7 along c, with a harmonic mean of 16.0.", "The mean plasma frequency is 2.20 eV for the majority spin and 1.40 eV for the minority spin, which add in squares. In these sums the two spins have 0.28 and 0.67 states per eV and atom, with root-mean-square velocities of 2.86 and 1.18 × 10⁵ m/s. With one relaxation time, the current's spin polarisation is 43%, in favour of the majority spin.", "The remaining notes are on the crystal's structure and ground state.", "The magnetic order is undecided, since a search that included doubled cells couldn't be completed, and an order in one may lie lower."]}, "run_times": {"this_property": ["r²SCAN single point with band energies, 32 runs (24 atoms, 484 k-points, spin-polarised): from 46 s (bands at 28 k-points) to 2.3 min (bands at 168 k-points) on 16 vCPUs (AMD EPYC), summing to 49 min.", "BoltzTraP2, band interpolation and Boltzmann transport, 6 runs (24 atoms): from 7 s (48 bands, 28 irreducible k-points) to 91 s (48 bands, 2,439 irreducible k-points) on 4 vCPUs (AMD EPYC), summing to 2.8 min.", "Together these used 13 vCPU-hours."]}}